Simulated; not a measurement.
{"formula": "SrRh2As2", "space_group": "I4/mmm", "property": "phonon spectrum", "method": {"name": "harmonic phonons by finite displacements in r²SCAN", "program": "The DFT code for the forces and phonopy 4.13 for the interpolation, with our own scripts for the force constants and sums", "known_error": "In our tests on crystals that r²SCAN makes metals without moments, the entropy at 298 K was typically 2% from the measured one and at worst 13% too low (13 crystals), the highest optical frequency at Γ, without any longitudinal shift, typically 4% and at worst 14% (14), and the zone's boundary wasn't tested."}, "notes": ["The force constants are from frozen waves at 10 distinct wavevectors, on a superlattice that is at least 11 Å across.", "The electrons are smeared by 0.15 eV, which weakens any anomaly that comes from the Fermi surface.", "The sums over the modes are given whether or not the crystal survives to each temperature, and leave out anharmonicity, thermal expansion and the electrons' part.", "The k-points can move a metal's low modes far: in our tests a denser mesh raised one by half in one metal, and made a large imaginary one real in another.", "An instability that the Fermi surface causes between the calculated wavevectors could be missed, as could a weak one to a uniform strain.", "The Debye temperature is that of a Debye spectrum with the same mean frequency, and can lie far from the usual one, which rests on the sound waves.", "The dispersion's lines are in the reciprocal axes of the conventional cell, and run from Γ up to the wave that doubles the primitive cell. A point with * is interpolated, which is least sure for the lowest branches, and can make a real mode imaginary.", "Wavevectors q are in the reciprocal axes of the conventional cell.", "The remaining notes are on the crystal's structure and ground state.", "A real form can lie above another if it is made at high pressure or temperature. DFT can also misrank two forms, as r²SCAN puts rutile above anatase, and hcp Co above bcc."], "structure": {"cell": {"a": 4.044, "c": 12.202}, "sites": [["Sr", "2a", 0, 0, 0], ["Rh", "4d", 0, 0.5, 0.25], ["As", "4e", 0, 0, 0.3629]], "relaxed_in": "r²SCAN", "starting_structure": "a calculated one from the Materials Project"}, "values": {"has_imaginary_modes": false, "highest_frequency_cm-1": 257, "optical_frequencies_at_gamma_cm-1": [93, 93, 106, 126, 126, 142, 210, 220, 220, 233, 242, 242], "frequencies_at_zone_boundary_cm-1": {"q = (0, 0, 1)": [35, 35, 69, 79, 79, 87, 138, 138, 143, 212, 217, 219, 219, 241, 241], "q = (1/2, 1/2, 0)": [46, 59, 81, 105, 111, 112, 124, 136, 136, 203, 208, 209, 210, 253, 257], "q = (1/2, 0, 1/2)": [61, 66, 82, 86, 102, 111, 122, 143, 148, 205, 207, 224, 224, 225, 226]}, "dispersion_cm-1": {"(ζ, 0, 0)": {"ζ = 0": [0, 0, 0, 93, 93, 106, 126, 126, 142, 210, 220, 220, 233, 242, 242], "ζ = 1/4*": [31, 57, 83, 94, 95, 105, 119, 137, 140, 205, 210, 219, 226, 237, 237], "ζ = 1/2": [59, 72, 82, 87, 102, 112, 123, 147, 148, 205, 210, 224, 224, 225, 226], "ζ = 3/4*": [53, 63, 67, 81, 94, 109, 131, 139, 148, 205, 208, 218, 223, 236, 238], "ζ = 1": [35, 35, 69, 79, 79, 87, 138, 138, 143, 212, 217, 219, 219, 241, 241]}, "(ζ, ζ, 0)": {"ζ = 0": [0, 0, 0, 93, 93, 106, 126, 126, 142, 210, 220, 220, 233, 242, 242], "ζ = 1/8*": [20, 34, 70, 97, 97, 99, 126, 133, 137, 206, 216, 217, 228, 233, 246], "ζ = 1/4": [32, 60, 91, 102, 103, 118, 119, 128, 145, 202, 203, 212, 213, 235, 252], "ζ = 3/8*": [40, 64, 86, 106, 108, 108, 128, 132, 144, 202, 204, 206, 210, 249, 253], "ζ = 1/2": [46, 59, 81, 105, 111, 112, 124, 136, 136, 203, 208, 209, 210, 253, 257]}, "(0, 0, ζ)": {"ζ = 0": [0, 0, 0, 93, 93, 106, 126, 126, 142, 210, 220, 220, 233, 242, 242], "ζ = 1/4*": [11, 11, 24, 92, 92, 105, 127, 127, 142, 210, 220, 220, 231, 242, 242], "ζ = 1/2": [22, 22, 45, 87, 87, 100, 131, 131, 143, 210, 220, 220, 226, 242, 242], "ζ = 3/4*": [31, 31, 61, 81, 81, 92, 135, 135, 143, 211, 220, 220, 221, 241, 241], "ζ = 1": [35, 35, 69, 79, 79, 87, 138, 138, 143, 212, 217, 219, 219, 241, 241]}}, "density_of_states": {"bin_width_cm-1": 20, "percent_of_modes": [0, 2, 8, 6, 13, 12, 13, 7, 0, 0, 23, 9, 7]}, "mean_frequency_cm-1": 148, "mean_frequency_by_element_cm-1": {"Sr": 97, "Rh": 153, "As": 169}, "debye_temperature_of_the_mean_frequency_K": 284, "widest_gap_cm-1": 50, "branch_groups": [{"branches": 9, "range_cm-1": [0, 150], "kinetic_energy_percent": {"Rh": 40, "Sr": 33, "As": 27}}, {"branches": 6, "range_cm-1": [200, 257], "kinetic_energy_percent": {"As": 59, "Rh": 40}}], "zero_point_energy_meV_per_atom": 27.6, "vibrational_free_energy_meV_per_atom": {"50 K": 27, "100 K": 22, "200 K": 0, "298 K": -33, "600 K": -178, "1000 K": -430}, "vibrational_entropy_J_per_K_mol_atoms": {"50 K": 4.8, "100 K": 13.7, "200 K": 27.7, "298 K": 36.9, "600 K": 53.9, "1000 K": 66.5}, "isochoric_heat_capacity_J_per_K_mol_atoms": {"50 K": 8.7, "100 K": 17.1, "200 K": 22.4, "298 K": 23.7, "600 K": 24.6, "1000 K": 24.8}, "isochoric_specific_heat_at_298_K_J_per_g_K": 0.268, "mean_on_site_force_constant_N_per_m": {"Sr": 51, "Rh": 172, "As": 142}, "rms_displacement_along_one_axis_at_298_K_Å": {"Sr": 0.106, "Rh": 0.095, "As": 0.095}, "rms_displacement_along_one_axis_at_0_K_Å": {"Sr": 0.046, "Rh": 0.038, "As": 0.042}, "rms_displacement_by_axis_at_298_K_Å": {"Sr": {"c": 0.117, "perpendicular to c": 0.101}, "Rh": {"c": 0.126, "perpendicular to c": 0.074}, "As": {"c": 0.102, "perpendicular to c": 0.091}}}, "ground_state": {"method": "r²SCAN", "program": "dft", "energy_above_hull_meV_per_atom": 8, "magnetic_order": "none"}, "notes_on_the_results": {"notes": ["The zone's boundary is listed only where a wave doubles the cell. The softest mode there has 62% of its kinetic energy on Rh and 38% on As, and moves the atoms mostly perpendicular to c.", "The remaining notes are on the crystal's structure and ground state.", "The crystal lies 8 meV per atom above another structure of this formula, one from our own calculations in space group P2_1/c."]}, "run_times": {"this_property": ["r²SCAN single point (5 atoms, 1,024 k-points): 12 s on 4 vCPUs (AMD EPYC).", "r²SCAN single point, 35 runs: from 15 s (5 atoms, 1,024 k-points) to 1.8 min (20 atoms, 256 k-points) on 16 vCPUs (AMD EPYC), summing to 33 min.", "phonopy, phonon spectrum and thermal properties from given force constants (5 atoms): 2 s on 4 vCPUs (AMD EPYC).", "phonopy, phonon density of states from given force constants (5 atoms): 2 s on 4 vCPUs (AMD EPYC).", "phonopy, phonon dispersion from given force constants (5 atoms): 1 s on 4 vCPUs (AMD EPYC).", "Together these used 8.8 vCPU-hours."]}}